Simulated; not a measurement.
{"formula": "Pt7ZnGe2", "space_group": "I4/mmm", "property": "optical response and colour of a metal", "method": {"name": "r²SCAN", "program": "dft", "known_error": "In our tests on 21 metals, its reflectance near 633 nm missed the measured one by 4 percentage points in the median, but by 19 to 28 in copper, TiN and AuAl₂, and in an earlier test by 38 in VN."}, "notes": ["The spectrum is that of independent particles, without local fields or spin–orbit coupling. The free electrons' damping isn't calculated, but taken as 0.1 eV. The transitions between bands are smeared by 0.1 eV, and their lifetimes, which would smooth peaks and dips, are left out.", "A reflectance is a flat surface's at normal incidence, and the colour is that of its mirror reflection in daylight. They and ε are means over polarisations. The film is free-standing and has that mean ε, and the sunlight is AM1.5G. The sphere is far smaller than the wavelength, and a value for a range is a mean over photon energy.", "The lowest plasmon is taken as the first energy at which ε₁ rises through zero with an ε₂ under 2, or under 5 if that zero is sharp. The strongest peak of energy loss can lie far higher. Over 8 eV ε₁ often grazes zero, so the plasmon can be many eV wide, and another zero could have counted. Its energy hasn't been tested against measurement."], "values": {"unscreened_plasma_energy_of_free_electrons_eV": 3.88, "polarisation_of_plasmon_and_onset": "none, as they are those of the mean ε", "lowest_plasmon_eV": 21.17, "interband_onset_eV": null, "reflectance_percent": {"450 nm": 61, "550 nm": 63, "633 nm": 62, "650 nm": 63}, "permittivity_at_633_nm": {"ε1": -4.2, "ε2": 25}, "interband_ε2": {"0.5 eV": 112, "0.75 eV": 56, "1 eV": 37, "1.25 eV": 57, "1.5 eV": 32, "2 eV": 25, "3 eV": 12, "5 eV": 6.4}, "plasmonic_quality_−ε1/ε2_at_633_nm": 0.17, "colour_CIELAB": {"L*": 83, "a*": -1, "b*": 2, "C*": 2}, "sunlight_absorbed_by_an_opaque_piece_percent": 35, "daylight_through_a_10_nm_film_percent": 18, "width_of_hyperbolic_range_eV": 0.0, "absorption_of_a_small_sphere_in_water_um2_per_um3": {"400 to 700 nm": 14, "700 to 1350 nm": 3.8}, "mean_interband_ε2_from_800_to_2500_nm": 54}, "structure": {"cell": {"a": 3.992, "c": 19.917}, "sites": [["Pt", "2a", 0, 0, 0], ["Pt", "4d", 0, 0.5, 0.25], ["Pt", "8g", 0, 0.5, 0.0969], ["Zn", "2b", 0, 0, 0.5], ["Ge", "4e", 0, 0, 0.1725]], "relaxed_in": "r²SCAN", "starting_structure": "a calculated one from the Alexandria database"}, "ground_state": {"method": "r²SCAN", "program": "dft", "energy_above_hull_meV_per_atom": 7, "magnetic_order": "none"}, "notes_on_the_results": {"notes": ["The free electrons' plasma energy is 3.88 eV (3.9 across c and 3.8 along c). The mean ε₁ first rises through zero at 0.97 eV, but with an ε₂ of 39 that is too damped to count as a plasmon. The lowest zero that is sharp, or has little loss, is the plasmon at 21.17 eV.", "Up to 8 eV, the mean ε₂ of the transitions between bands has a local peak of 58 at 1.2 eV. It is already over 1 at 0.3 eV, the lowest energy that is looked at, so no onset is given. A clear window, in which it stays under 1 just above the plasmon, is looked for only where the plasmon lies under 5 eV.", "At 633 nm, depending on the polarisation, it reflects 59% across c and 68% along c, a contrast of 9 points.", "The absorption of a small sphere of it in water has no strong, clear peak between 0.5 and 5 eV, but rises to 64 μm² per μm³ by 5 eV. The sphere's plasmon needs ε₁ near −3.5 and a small ε₂.", "From 6.59 eV to 7.31 eV, ε₁ is negative for one polarisation and positive for another, and that is the widest of several such stretches. But to count as hyperbolic it has to be larger in size than ε₂ in both, and no such range is 0.05 eV wide. Within that stretch it comes nearest at 7.13 eV, where ε is 0.31 + 5.2i across c and −0.29 + 5.0i along c."]}, "run_times": {"this_property": ["r²SCAN single point with independent-particle optics (10 atoms, 512 k-points, 168 bands, k·p interpolation between the k-points): 2.5 min on 4 vCPUs (AMD EPYC)."]}}